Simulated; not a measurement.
{"formula": "NdTaO4", "space_group": "P2/c", "property": "orbital make-up of the electronic states", "method": {"name": "r²SCAN, with Löwdin's projections of the states", "program": "our DFT code", "known_error": "In our tests on 61 crystals, our DFT code and VASP agreed within 0.05 eV on a centre and 1 point on a share nine times in ten, but another choice of orbitals often changes a share by 10 to 60% of itself, and typically moves a centre by 0.1 eV, or by 0.3 for an early metal's d and 0.7 for a metal's p."}, "notes": ["Our DFT code projects the states on free atoms' orbitals, made orthogonal by Löwdin's method, and our own script averages over energy, so counts and shares are approximate.", "A shell's centre is the mean energy of the middle 80% of its filled states, over all its element's atoms, and its marks are the means around their 10% and 90% points. Its count includes its share of the bonds, so a formally empty shell has one too.", "What a shell has below the lowest energy that is counted, as in the 2s bands of N, O and F, is left out, so its count can be short.", "Energies are from the valence-band top, and states are counted down to −12 eV. A shell may have gaps between its marks, so its centre is a mean and needn't be a level. Weight in a distant band can pull a mark far out, and the centre too.", "The shares of the highest filled and the lowest empty state are means over any states that are degenerate with them. Those within 0.3 eV can differ, since a flatter band nearby can outweigh that state.", "The rest of the states lies in shells that aren't named, such as most elements' outer s, or in no orbital, as between the atoms. Most metals' empty p shells aren't projected on, so their neighbours' counts and shares take in part of that weight.", "The d shell of Nd is wide enough to take in part of the neighbours' states, so its weight in the filled states can be too high.", "These states are calculated without spin–orbit coupling, which would split Ta 5d.", "The remaining notes are on the crystal's structure and ground state.", "Nd is calculated as trivalent, with its 4f electrons held in the core, so their moment and levels are left out. Its PAW file is pslibrary's, regenerated with an added f projector that was set by agreement with VASP.", "The gap in r²SCAN is usually too narrow, but the 4f levels that are left out, above all Pr's and Tb's, can really lie inside a wide gap, and make the real one narrower still.", "The ground state's values with spin–orbit coupling are our DFT code's without it, plus the changes that VASP finds in r²SCAN, since our DFT code can't add it with our PAW files that hold 4f electrons in the core."], "structure": {"cell": {"a": 5.249, "b": 5.609, "c": 5.436, "beta": 96.68}, "sites": [["Nd", "2e", 0, 0.2357, 0.25], ["Ta", "2f", 0.5, 0.6875, 0.25], ["O", "4g", 0.2574, 0.0935, 0.6107], ["O", "4g", 0.2752, 0.4384, 0.9903]], "relaxed_in": "r²SCAN", "starting_structure": "a calculated one from the Materials Project"}, "values": {"filled_shells": {"Nd 5d": {"electrons_per_atom": 1.1, "centre_eV": -2.69, "lower_mark_eV": -4.3, "upper_mark_eV": -0.9}, "Ta 5d": {"electrons_per_atom": 2.3, "centre_eV": -3.36, "lower_mark_eV": -4.3, "upper_mark_eV": -1.6}, "O 2p": {"electrons_per_atom": 4.9, "centre_eV": -2.04, "lower_mark_eV": -4.1, "upper_mark_eV": -0.5}}, "shares_within_0.3_eV_of_the_valence_band_top_percent": {"O 2p": 95, "Nd 5d": 1, "Ta 5d": 1, "the rest": 2}, "shares_within_0.3_eV_of_the_conduction_band_bottom_percent": {"Ta 5d": 68, "Nd 5d": 16, "O 2p": 12, "the rest": 4}, "shares_of_the_highest_filled_state_percent": {"O 2p": 97, "Nd 5d": 1, "the rest": 2}, "shares_of_the_lowest_empty_state_percent": {"Ta 5d": 67, "Nd 5d": 21, "O 2p": 9, "the rest": 3}}, "ground_state": {"method": "r²SCAN", "program": "our DFT code", "energy_above_hull_meV_per_atom": 0, "magnetic_order_without_4f_moments": "none"}, "run_times": {"this_property": ["Our DFT code, r²SCAN single point with density of states (12 atoms, 5×5×5 k-mesh, 1,210-point k-mesh for the density of states): 23 s on 16 vCPUs (AMD EPYC)."]}}